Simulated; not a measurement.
{"property": "migration barrier of a dopant or an impurity", "host": "BN", "host_structure": "hexagonal", "guest": "Li", "defect": "interstitial Li", "charge": 1, "unpaired_electrons": 0, "choice_of_charge": "Only this charge was tried. It needn't be the stable one at a given Fermi level.", "definition": "The highest point of the lowest path that was found on which the guest can travel without end in at least one direction, counted from the defect's lowest form (a form is a relaxed local minimum), at a fixed charge and spin. As for diffusion in equilibrium, the path needn't pass through that form, though a guest that starts there has to get out of it first. The guest may take a host atom's site while that atom stays beside it (within 3.3 Å for the lowest form, unless the path has a lower one, and about 4.7 Å on the way, or 0.3 Å more in the larger cell). It leaves out the energy to form the defect, and any trapping at others.", "method": "Plane-wave PAW DFT in our DFT code, on the host's measured lattice (Wyckoff, Crystal Structures, volume 1, 1963), with the supercell fixed and all atoms free, but for one far atom in each layer, whose two coordinates along the layer were fixed to keep the layers in register. Forms were relaxed from many starts and joined by climbing-image elastic bands, in r²SCAN at 420 eV, in 128 sites with one mean-value k-point. The search then went on from its low forms and hops in 432 sites with the Γ point. In all it took 44 relaxations and 23 bands in r²SCAN. r²SCAN's barrier is from single points on the deciding structures, at 520 eV with one mean-value k-point. HSE06's adds to each of those the change from r²SCAN to HSE06 in the 128-site cell, where both relaxed the forms and the bands. HSE06 had no search of its own. The barrier has no spin polarisation. Single points at 420 eV, with the searches' k-points, then tested the lowest form and the highest saddle against r²SCAN's triplet and, if that lay under 2.5 eV above, against a start with opposite spins. Warnings about magnetism can come from those. A charged cell has a uniform background, and no correction, which would nearly cancel in a barrier. There is no zero-point, thermal, spin–orbit or added dispersion term.", "known_errors": "Against measured barriers of interstitials, r²SCAN missed 13 in covalent semiconductors, mostly silicon, by 0.11 eV on average (at worst 0.75 too low); 5 of H, Li and He in TiO₂, SnO₂ and In₂O₃ by 0.42 eV on average (at worst 1.15 too low); and 10 loosely measured ones, most in nitrides, by 0.43 eV on average (at worst 1.15 too low). HSE06 did about as well. None was of a halogen or in HfO₂, ZrO₂ or Al₂O₃, and a measured barrier can include trapping or be along a harder direction. The search can miss a lower form or path. A second one, with other random starts and twice the effort, moved 3 of 97 barriers by over 0.1 eV. VASP, on the same structures, came within 0.02 eV of 18 r²SCAN barriers of closed-shell defects in hosts with a gap, on average, and 0.11 at worst.", "migration_barrier_eV": {"r2SCAN": 0.48, "HSE06": 0.48}, "r2SCAN_barrier_is_for_travel": "within the (0 0 1) plane", "directions": {"about": "These are r²SCAN's as relaxed, and those by extent count from form A. Directions and planes are in the conventional cell, and stand for their equivalents, which together may span more dimensions than one path does. All but the lowest had a lighter search, and so are upper bounds.", "r2SCAN_barriers_by_extent_of_travel_eV": {"within the (0 0 1) plane": 0.47}}, "path": {"about": "Structures and energies here are r²SCAN's as relaxed, before the final single points, and energies count from form A. A letter stands for all of a form's copies by symmetry, and a hop may be taken either way. Up to five of the lowest forms are listed, with those on the path. Other atoms than those named may lie well off their sites.", "forms": {"A": {"r2SCAN_energy_eV": 0.0, "is": "Li between the sites. Nearest to the guest are 6 N at 2.24 to 2.25 Å and at least 6 B at 2.31 to 2.33 Å."}}, "hops": [{"hop": 1, "between": ["A", "A"], "largest_moves": "Li by 2.5 Å", "r2SCAN_energies_along_it_eV": [0.0, 0.21, 0.47, 0.35, 0.08, 0.0], "is_the_highest": true}], "a_sequence_of_hops_that_repeats": [1], "at_the_highest_saddle": "Nearest to the guest are 2 N at 2.01 Å and 2 B at 2.13 Å."}, "r2SCAN_as_relaxed_by_sites_in_the_supercell_eV": {"128": 0.48, "432": 0.47, "128, for the larger cell's form and saddle": 0.48}, "structures": {"about": "The cells are the host's measured ones. The atoms are those within 4.5 Å of the guest, in Å from it, as r²SCAN relaxed them. The saddle needn't lie beside the lowest form.", "space_group": "P6_3/mmc (194)", "conventional_cell_ang": [[2.504, 0.0, 0.0], [-1.252, 2.169, 0.0], [0.0, 0.0, 6.661]], "supercell_ang": [[15.024, 0.0, 0.0], [-7.512, 13.011, 0.0], [0.0, 0.0, 19.983]], "lowest_form": ["Li 0.00 0.00 0.00", "N 1.24 0.71 -1.73", "N -0.01 1.43 1.72", "N 1.24 -0.73 1.72", "N -1.26 0.71 -1.73", "N -1.26 -0.73 1.72", "N -0.01 -1.45 -1.73", "B 1.26 0.73 1.80", "B -0.01 1.46 -1.80", "B 1.26 -0.74 -1.80", "B -1.28 0.73 1.80", "B -0.01 -1.47 1.79", "B -1.28 -0.74 -1.80", "B 2.51 1.44 -1.71", "B -0.01 2.90 1.70", "B 2.50 -1.46 1.70", "B -2.52 1.44 -1.71", "N 2.50 1.44 1.75", "B -0.01 -2.91 -1.71", "B -2.53 -1.46 1.70", "N -0.01 2.89 -1.76", "N 2.50 -1.46 -1.76", "N -2.52 1.44 1.75", "N -0.01 -2.90 1.75", "N -2.52 -1.46 -1.76", "N 1.24 3.61 1.69", "N 2.49 2.88 -1.70", "N 3.74 -0.73 1.69", "N 3.75 0.72 -1.70", "N -1.26 3.61 1.69", "N 2.49 -2.90 1.69", "N -2.51 2.88 -1.70", "N 1.24 -3.62 -1.70", "B 2.50 2.89 1.71", "B 3.75 0.72 1.71", "N -3.76 0.72 -1.69", "B 1.25 3.61 -1.72", "N -3.77 -0.73 1.69", "N -2.51 -2.90 1.69", "N -1.26 -3.62 -1.70", "B 3.75 -0.73 -1.72", "B -1.27 3.61 -1.72", "B -2.52 2.89 1.71", "B 2.50 -2.91 -1.72", "B 1.25 -3.63 1.71", "B -3.77 0.72 1.71", "B -1.27 -3.63 1.71", "B -3.77 -0.73 -1.72", "B -2.52 -2.91 -1.72"], "highest_saddle": ["Li 0.00 0.00 0.00", "N 0.00 -0.72 1.88", "N 0.00 0.72 -1.88", "B 0.00 -0.74 -1.99", "B 0.00 0.74 1.99", "N -1.25 -1.44 -1.85", "N 1.25 -1.44 -1.85", "N 1.25 1.44 1.85", "N -1.25 1.44 1.85", "B -1.27 -1.46 1.85", "B -1.27 1.46 -1.85", "B 1.27 1.46 -1.85", "B 1.27 -1.46 1.85", "N -2.50 0.73 -1.79", "N 2.50 0.73 -1.79", "N -2.50 -0.72 1.79", "N 2.50 -0.72 1.79", "B -2.51 -0.72 -1.80", "B 2.51 -0.72 -1.80", "B -2.51 0.72 1.80", "B 2.51 0.72 1.80", "N -1.25 -2.89 1.77", "N 1.25 -2.89 1.77", "N -1.25 2.89 -1.77", "N 1.25 2.89 -1.77", "B -1.25 -2.90 -1.77", "B 1.25 -2.90 -1.77", "B -1.25 2.90 1.77", "B 1.25 2.90 1.77", "N 0.00 -3.61 -1.74", "N 0.00 3.61 1.75", "B 0.00 -3.62 1.75", "B 0.00 3.62 -1.75", "N -3.75 -1.44 -1.73", "N 3.75 -1.44 -1.73", "N -3.75 1.44 1.73", "N 3.75 1.44 1.73", "B -3.76 1.45 -1.73", "B -3.76 -1.45 1.73", "B 3.76 1.45 -1.73", "B 3.76 -1.45 1.73"]}, "warnings_in_any_run_including_those_set_aside": {"cutoff_below_recommended": "The cutoff of 420 eV is below the recommended 500 eV.", "barrier_in_doubt": "The path is highest at an end point, so it has no barrier, to the accuracy of force_tolerance.", "neb_end_point": "The last end point has a residual force of 0.053 eV/Å, so the barrier from this end point is underestimated.", "lost_moment": "An atom or the cell lost its initial magnetic moment."}, "run_times": ["a first look at one charge, with several r²SCAN relaxations side by side, in our DFT code (129 atoms): 94 s on 16 vCPUs (AMD EPYC).", "a stretch of the search, which is many r²SCAN relaxations and elastic bands, in our DFT code, 2 runs (129 to 433 atoms): 1,425 to 1,848 s each on 16 vCPUs (AMD EPYC).", "r²SCAN single point, in our DFT code, 2 runs (129 atoms): 16 s each on 16 vCPUs (AMD EPYC).", "r²SCAN single point, at the higher cutoff and on the finer mesh, in our DFT code, 2 runs (433 atoms): 76 to 88 s each on 16 vCPUs (AMD EPYC).", "relaxations in r²SCAN and then in HSE06, in our DFT code (129 atoms): 60 s on 16 vCPUs (AMD EPYC).", "elastic bands in r²SCAN and then in HSE06, with their ends' relaxations, in our DFT code (129 atoms): 105 s on 16 vCPUs (AMD EPYC).", "HSE06 single point, in our DFT code (129 atoms): 49 s on 16 vCPUs (AMD EPYC).", "r²SCAN single points that test a closed shell against spin-polarised states, in our DFT code, 3 runs (129 to 433 atoms): 44 to 292 s each on 16 vCPUs (AMD EPYC)."]}